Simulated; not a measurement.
{"formula": "TiGeTe3", "space_group": "Pnma", "property": "orbital make-up of the electronic states", "method": {"name": "r²SCAN+rVV10, with Löwdin's projections of the states", "program": "our DFT code", "known_error": "In our tests on 61 crystals, our DFT code and VASP agreed within 0.05 eV on a centre and 1 point on a share nine times in ten, but another choice of orbitals often changes a share by 10 to 60% of itself, and typically moves a centre by 0.1 eV, or by 0.3 for an early metal's d and 0.7 for a metal's p."}, "notes": ["Our DFT code projects the states on free atoms' orbitals, made orthogonal by Löwdin's method, and our own script averages over energy, so counts and shares are approximate.", "A shell's centre is the mean energy of the middle 80% of its filled states, over all its element's atoms, and its marks are the means around their 10% and 90% points. Its count includes its share of the bonds, so a formally empty shell has one too.", "Energies are from the Fermi level, and states are counted down to −17 eV. A shell may have gaps between its marks, so its centre is a mean and needn't be a level. Weight in a distant band can pull a mark far out, and the centre too.", "Densities of states are of both spins, and are converged to about 5%, except beside narrow peaks and in dips. Those at the Fermi level are averaged over about 0.1 eV, so beside a steep edge they take in its tail.", "The rest of the states lies in shells that aren't named, such as most elements' outer s, or in no orbital, as between the atoms. Most metals' empty p shells aren't projected on, so their neighbours' counts and shares take in part of that weight.", "These states are calculated without spin–orbit coupling, which would split Te 5p.", "The remaining notes are on the crystal's structure and ground state.", "The ground state's band edges weren't searched for again with spin–orbit coupling, so its gap with that may be too wide. The ground state's two gaps alone don't show whether spin–orbit coupling has inverted the bands."], "caution": "The crystal's structure or ground state is in some doubt; see the notes after the results.", "values": {"filled_shells": {"Ti 3d": {"electrons_per_atom": 2.8, "centre_eV": -2.54, "lower_mark_eV": -5.9, "upper_mark_eV": -0.9}, "Ge 4s": {"electrons_per_atom": 1.8, "centre_eV": -7.68, "lower_mark_eV": -12.3, "upper_mark_eV": -1.9}, "Ge 4p": {"electrons_per_atom": 2.2, "centre_eV": null, "lower_mark_eV": null, "upper_mark_eV": -1.5}, "Te 5s": {"electrons_per_atom": 1.8, "centre_eV": -11.44, "lower_mark_eV": -12.6, "upper_mark_eV": -7.7}, "Te 5p": {"electrons_per_atom": 4.3, "centre_eV": -3.0, "lower_mark_eV": -5.3, "upper_mark_eV": -1.3}}, "states_at_the_fermi_level_per_eV_per_atom": 0.082, "mean_states_per_eV_per_atom_in_ranges_from_the_fermi_level": {"−1.5 to 0 eV": 0.37, "−0.3 to 0 eV": 0.16, "0 to 0.3 eV": 0.47, "0 to 1.5 eV": 0.81}, "shares_at_the_fermi_level_percent": {"Ti 3d": 57, "Te 5p": 32, "Ge 4p": 4, "Ge 4s": 3, "Te 5s": 1, "the rest": 4}, "states_at_the_fermi_level_per_eV_per_atom_of_its_element": {"Ti 3d": 0.23, "Ge 4s": 0.011, "Ge 4p": 0.016, "Te 5s": 0.001, "Te 5p": 0.043}}, "structure": {"cell": {"a": 10.02, "b": 3.909, "c": 14.886}, "sites": [["Ti", "4c", 0.1517, 0.25, 0.0414], ["Ge", "4c", 0.0667, 0.25, 0.6421], ["Te", "4c", 0.0112, 0.25, 0.8841], ["Te", "4c", 0.1762, 0.25, 0.4733], ["Te", "4c", 0.2735, 0.25, 0.2099]], "relaxed_in": "r²SCAN+rVV10", "starting_structure": "a calculated one from the Alexandria database"}, "ground_state": {"method": "r²SCAN+rVV10", "program": "our DFT code", "energy_above_hull_meV_per_atom": 45, "magnetic_order": "none"}, "notes_on_the_results": {"notes": ["Part of Ge 4p lies far down, among the s bands, which pull its lower mark down to −10.7 eV, and can pull its centre too, which comes out at −3.88 eV, so neither is given as a value.", "Within 1.5 eV of the Fermi level the density of states, per eV and atom and averaged over about 0.1 eV, is highest (1.57) at +0.80 eV. It stays above half of that from +0.23 to +1.18 eV. Within 1.5 eV of the Fermi level it is lowest (0.075) at +1.35 eV.", "The remaining notes are on the crystal's structure and ground state.", "The ground state's bands, in r²SCAN+rVV10, touch or overlap only slightly, and that functional can close a real gap."]}, "run_times": {"this_property": ["Our DFT code, r²SCAN+rVV10 single point with density of states (20 atoms, 72 k-points, 595-point k-mesh for the density of states): 2.4 min on 16 vCPUs (Intel Xeon)."]}}